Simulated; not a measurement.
{"formula": "CaMnTi(PO4)3", "space_group": "Cc", "property": "a calculation that gave no result", "of": {"calculation": "a slab", "settings": {"faces": 3, "most_electrons": 3000, "hybrid_electrons": 1650, "states": true, "thickness": 12, "hybrid": true}, "face": "(1 1 1)"}, "method": {"name": "a slab, for the crystal as relaxed in r²SCAN+U (U = 1.7 eV on Mn and 1.4 eV on Ti)", "program": "dft"}, "notes": ["The remaining notes are on the crystal's structure and ground state.", "In our tests on oxides, the gap in r²SCAN with a U missed measured ones by 0.5 eV on average, and was about as often too wide as too narrow.", "r²SCAN+U can choose the wrong magnetic order, or give one to a crystal that really has none."], "caution": "Some of these results are doubtful; see the notes after them.", "structure": {"cell": {"a": 14.923, "b": 8.519, "c": 8.888, "beta": 125.41}, "sites": [["Ca", "4a", -0.002, 0.2456, 0.0003], ["Mn", "4a", 0.1442, 0.2452, 0.4345], ["Ti", "4a", 0.3532, 0.2516, 0.0531], ["P", "4a", 0.1022, 0.1023, 0.7462], ["P", "4a", 0.2464, 0.463, 0.2327], ["P", "4a", 0.3939, 0.1043, 0.745], ["O", "4a", 0.0101, 0.1835, 0.748], ["O", "4a", 0.0908, 0.1287, 0.5694], ["O", "4a", 0.0924, 0.0765, 0.2599], ["O", "4a", 0.1645, 0.3558, 0.2297], ["O", "4a", 0.1834, 0.4343, 0.5618], ["O", "4a", 0.2109, 0.1651, 0.9186], ["O", "4a", 0.2906, 0.1635, 0.5683], ["O", "4a", 0.3127, 0.4372, 0.9122], ["O", "4a", 0.3343, 0.3644, 0.2347], ["O", "4a", 0.3981, 0.1456, 0.9187], ["O", "4a", 0.4016, 0.0767, 0.2448], ["O", "4a", 0.4903, 0.1757, 0.7513]], "relaxed_in": "r²SCAN+U (U = 1.7 eV on Mn and 1.4 eV on Ti)", "starting_structure": "a calculated one from the Materials Project"}, "ground_state": {"method": "r²SCAN+U", "program": "dft", "energy_above_hull_meV_per_atom": 15, "magnetic_order": "ferromagnetic"}, "notes_on_the_results": {"notes": ["Those differ slightly, which adds to the error of any difference between the runs, and can by itself fail a check.", "The slab of (1 1 1) gave no values. A run needed more time or memory than it was given.", "The remaining notes are on the crystal's structure and ground state.", "The gap depends on the magnetic order: on the k-points of the final runs in r²SCAN+U, an order with opposed spins at +4.4 meV per Mn has a gap about 0.4 eV wider than the given order's."]}, "run_times": {"this_calculation": ["The learned potential PET-OMat, first guess at the structure, which DFT may not use (36 atoms): 18 s on 4 vCPUs (AMD EPYC).", "The learned potential PET-OMat, screening and relaxations of candidate slabs, 6 runs: from 9 s (at most 96 atoms) to 20 min (at most 200 atoms, 11 faces) on 16 vCPUs, summing to 37 min.", "r²SCAN+U single point, with its SCF unconverged (180 atoms, 6 k-points, spin-polarised, cell with vacuum): 1.8 h on 32 vCPUs (Intel Xeon).", "r²SCAN+U single point, out of memory, 3 runs (180 atoms, spin-polarised, cell with vacuum): from 17 s (6 k-points) to 95 s (35 k-points) on 32 vCPUs, summing to 3.0 min.", "r²SCAN+U single point, 4 runs (spin-polarised, cell with vacuum): from 25 min (108 atoms, 49 k-points) to 92 min (180 atoms, 6 k-points) on 32 vCPUs, summing to 4.1 h.", "r²SCAN+U single point, 2 runs (108 atoms, 9 k-points, spin-polarised, cell with vacuum): 16 to 33 min each on 16 vCPUs.", "r²SCAN+U single point, 6 runs (36 atoms, spin-polarised): from 48 s (36 k-points) to 13 min (539 k-points) on 16 vCPUs (Intel Xeon), summing to 27 min.", "r²SCAN+U single point with band energies (36 atoms, 16 k-points, bands at 1 k-point, spin-polarised): 21 s on 16 vCPUs (Intel Xeon).", "HSE06 single point (36 atoms, 16 k-points, spin-polarised): 2.4 min on 16 vCPUs (Intel Xeon).", "Together these used 222 vCPU-hours."]}}